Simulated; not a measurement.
{"formula": "Cd3BeTe4", "space_group": "P-43m", "property": "point defect", "of": {"defect": "F on Te's site"}, "method": {"name": "r²SCAN+rVV10 supercell at one k-point, searched from several starting structures in PBEsol, corrected for its size, and set against HSE06's band edges", "program": "VASP 6.6.1, with our DFT code for the band edges and the permittivity, and pydefect 0.10.1 for the correction"}, "notes": ["Charges from +1 to −3 were calculated, in a supercell of 48 atoms whose images lie 10.9 Å apart. There, at one mean-value k-point, away from Γ, VASP relaxed 20 defect structures with PBEsol, and then, with r²SCAN+rVV10, the best at each charge that the defect held. A relaxation stops, often at its first step in the second functional, once it is predicted to gain under 4 meV more in the first or 8 meV in the second, and that gain is counted. One that runs out of steps may have up to 50 meV left. The size correction (after Kumagai and Oba) uses a static permittivity of 10.2.", "F₂ is taken as no richer than at 1000 K and 1 bar, and all else is at 0 K.", "Only the nearest neighbours are listed, so longer bonds may be left out.", "The remaining notes are on the crystal's structure and ground state.", "The gap in r²SCAN+rVV10 is typically 20 to 30% too narrow, by our tests.", "With spin–orbit coupling a gap in r²SCAN+rVV10 is usually too narrow, so it needn't be nearer the real one than the gap without."], "caution": "Some of these results are doubtful; see the notes after them.", "values": {"host_band_gap_eV": 2.1, "stable_charges": [1, -1], "transition_levels": [{"charges": "+1/-1", "above_valence_band_eV": 0.88, "below_conduction_band_eV": 1.22}], "formation_energy_with_fermi_level_at_valence_band_top_eV": {"+1": 1.24, "0": 2.57, "-1": 3.0, "-2": 5.4}, "formation_energy_with_fermi_level_in_mid_gap_eV": 1.95, "growth_for_these_energies": {"favours_the_defect": "most", "chemical_potentials_from_elements_at_0_K_eV": {"F": -5.29, "Te": -0.92}, "in_equilibrium_with": ["the phases into which the crystal would decompose, in its place", "elemental Be", "solid BeTe from the Materials Project", "solid BeF₂ from the Materials Project"]}, "capture_of_a_carrier": {"charge_before": 0, "captures": "hole", "zero_phonon_line_eV": 1.33, "relaxation_energy_eV": 1.22, "mean_phonon_energy_meV": 13, "huang_rhys_factor": 90.8, "classical_barrier_to_nonradiative_capture_eV": 0.0, "emission_peak_if_radiative_eV": null, "emission_width_at_300_K_eV": null}}, "structure": {"cell": {"a": 6.294}, "sites": [["Cd", "3c", 0, 0.5, 0.5], ["Be", "1a", 0, 0, 0], ["Te", "4e", 0.2278, 0.2278, 0.2278]], "relaxed_in": "r²SCAN+rVV10", "starting_structure": "a calculated one, made by putting other elements into a structure from the Materials Project or the Crystallography Open Database and relaxing it with the learned potential PET-OMat"}, "ground_state": {"method": "r²SCAN+rVV10", "program": "our DFT code", "energy_above_hull_meV_per_atom": 30, "magnetic_order": "none"}, "notes_on_the_results": {"notes": ["Aligned by the mean electrostatic potential, HSE06's valence-band top lies 0.23 eV below r²SCAN+rVV10's, and its conduction-band bottom 0.16 eV above r²SCAN+rVV10's, whose gap is 1.71 eV with the supercell's settings. These values leave out spin–orbit coupling, which narrows the ground state's gap by 0.26 eV. Unless it is said below, a deep level stays put while those edges move, so its depth changes by that edge's shift.", "The level (+1/−1) takes more than one electron at once (negative U), and there the charge 0 lies 0.46 eV higher.", "At a charge of +1, it has 1 Be at 1.44 Å, where Te had 1 Be at 2.48 Å and 3 Cd at 2.82 Å (of which 3 Cd are now 3.57 to 3.79 Å away), and lies 0.8 Å off the site. At a charge of −1, it has 1 Be at 1.46 Å and 3 Cd at 2.90 to 3.01 Å, where Te had 1 Be at 2.48 Å and 3 Cd at 2.82 Å, and lies 1.1 Å off the site, and 3 Cd atoms have moved 0.8 Å towards the defect's site.", "These energies put the crystal 30 meV per atom above its competing phases of other formulas, which is within the functional's error, so it is taken as level with them, which narrows the chemical potentials' range or fixes them.", "At a charge of 0 the defect can capture a hole from the valence-band top, which frees 1.33 eV. The atoms then move, by 18.3 amu^½ Å in mass-weighted distance, and give 1.22 eV to phonons, so the emission peaks at 0.12 eV. Of that relaxation, 0.08 eV is the correction for the cell's size, mostly for the ions' polarisation beyond it. The motion and its forces are only those within the cell. By the forces that set off that motion, the phonons' mean energy is 13 meV, and so the Huang–Rhys factor is 91. That makes the band 0.30 eV wide at half its height in the cold, and 0.60 eV at 300 K. The two states' parabolas cross 0.00 eV up, which is the classical barrier to capture without light. Any error in HSE06's gap passes into these energies. This capture is at the level (+1/0), 1.33 eV above the valence-band top and 0.76 eV below the conduction-band bottom. That isn't among the levels above, since the state at a charge of 0 misses being stable by 0.46 eV where it comes nearest. In that state, with one unpaired electron and 49% of the atoms' spin on two Cd and one Te, it has 1 Be at 1.46 Å and 2 Cd at 2.86 to 2.90 Å, where Te had 1 Be at 2.48 Å and 3 Cd at 2.82 Å (of which 1 Cd is now 3.51 Å away), and lies 0.9 Å off the site. Stiff modes rule the phonons' mean energy, so the Huang–Rhys factor is a lower bound. By these energies so much of what the capture frees goes to phonons that it would hardly give light, so its peak and width are only for information. In our tests in GaN, this method's emission peaks were 0.15 to 0.9 eV too low.", "These further numbers aren't settled. At a charge of 0 the search for a trapped hole found one that is bound by 0.40 eV, but only 14% of it lies on its leading atom. The distortion that traps the hole costs 0.70 eV, so that its light would peak at 0.99 eV.", "With the Fermi level at the valence-band top, the formation energy is 8.19 eV at a charge of −3. By these runs that charge is never stable, and in a larger cell the defect may not keep it."], "on_the_method": {"known_error": "Twenty donors' levels were 0.15 eV from measured ones on average, but the seven deeper than 0.1 eV were 0.4 off and the worst 1.4; formation energies were 0.5 eV off for Schottky and Frenkel pairs, nearly all in halides, and a like calculation of neutral oxygen vacancies was 0.8 eV off."}}, "run_times": {"this_property": ["Our DFT code, r²SCAN single point, 2 runs (8 atoms): 6 s (54 k-points) and 12 s (256 k-points) on 4 vCPUs (AMD EPYC).", "Our DFT code, r²SCAN single point with band energies, 2 runs (8 atoms, 54 k-points): 6 s (bands at 8 k-points) and 7 s (bands at 19 k-points) on 4 vCPUs (AMD EPYC).", "Our DFT code, HSE06 single point with band energies (8 atoms, 54 k-points, bands at 2 k-points): 37 s on 16 vCPUs (AMD EPYC).", "Our DFT code, r²SCAN single point with band energies (8 atoms, 5×5×5 k-mesh, bands at 4 k-points): 9 s on 4 vCPUs (AMD EPYC).", "Our DFT code, r²SCAN DFPT Γ-point phonons, permittivity and Born charges with their ground state (8 atoms, 54 k-points, 6×6×6 k-mesh for the density and further k-points of its own for the field's response): 1.8 min on 4 vCPUs (AMD EPYC).", "pydefect, finite-size charge corrections, 25 runs: 2 to 4 s each on 4 vCPUs (AMD EPYC), summing to 64 s.", "Its runs, timed or not, include those on the perfect crystal, and any on an element, but not those behind its hull of competing phases."]}}